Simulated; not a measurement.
{"material": "amorphous SiO₂/largely crystalline HfO₂ with an oxide layer of 50% Be and 50% Cs", "family": "dipole layers between amorphous silica and largely crystalline hafnia", "design": {"dopant": "Cs", "codopant": "Be", "share": 50}, "added_cations_1e14_per_cm2": {"Be": 3.63, "Cs": 3.63}, "method": "Learned potentials made this structure. NEP89 quenched the two films, and PET-MAD relaxed them, and then, with every mass set to 25 u, melted the middle of the stack at 5000 K, held it at 3200 K for 4.5 ps, cooled it to 1400 K in 9 ps and then to 100 K, and relaxed it. r²SCAN at 500 eV (PAW, Γ point, dipole correction) then relaxed it for up to 12 steps, towards 0.12 eV/Å. Atoms tagged 0 stayed where the potentials put them, and those tagged 2 moved as one body. The undoped stacks' and crystalline oxides' values were calculated beforehand in the DFT code, with the same PAW files. A threshold shift is the vacuum step of a blank, which is the same stack with a layer of HfO₂, less this stack's.", "check_against_measurements": "This method missed its check: for six elements, differences between mean shifts were 0.32 V off, where 0.25 was allowed and predicting no change gives 0.44. That supports a large change's direction, and not its size. The other quantities are unchecked. No measured shift was compared for Be. No measured shift was compared for Cs.", "limits": "There is no silicon channel, gate metal or fixed charge, and the layer was put at the interface by hand. The potentials have no explicit long-range electrostatics. PET-MAD's energies favour large dipoles more than r²SCAN's do, so it probably exaggerates differences between layers. The slab's free faces can set its gap. The melt's height is fixed by an assumed volume for each oxide, which the added thickness mostly repeats.", "note": "This is one small glass. Its step scatters from glass to glass by 0.6 to 1.2 V, depending on the layer, so only the mean of many is a prediction. A state's shares are as the DFT code divides it among the atoms, and another division would give other shares.", "zero_of_the_shifts": "The blank only adds HfO₂ to HfO₂, which should shift nothing, yet its vacuum step lies 0.26 ± 0.05 V from that of the stack with no layer, for an unknown cause. So the zero of these shifts is unsure by about that much, and those from the blank were mostly more negative than the measured ones.", "threshold_shift_of_all_cells_V": {"mean": -1.373, "standard_error": 0.101, "cells": 124, "mean_from_the_stack_with_no_layer": -1.105}, "r2SCAN": {"vacuum_step_hafnia_less_silica_eV": -1.766, "slab_gap_eV": 3.041, "highest_filled_state_shares": {"O": 0.94, "Si": 0.05, "Hf": 0.0, "Be": 0.0, "Cs": 0.01}, "lowest_empty_state_shares": {"O": 0.4, "Si": 0.0, "Hf": 0.6, "Be": 0.0, "Cs": 0.0}, "threshold_shift_V": 0.49, "largest_force_left_eV_per_angstrom": 0.079, "dopants": {"Be": {"effective_coordination_number": 2.96, "oxygen_bond_angstrom": 1.566, "share_of_its_oxygens_on_Si": 0.33, "share_of_its_oxygens_on_Hf": 0.56}, "Cs": {"effective_coordination_number": 5.52, "oxygen_bond_angstrom": 3.046, "share_of_its_oxygens_on_Si": 0.57, "share_of_its_oxygens_on_Hf": 0.43}}, "Si_O_Si_bridges": 45, "oxygens_on_one_Si": 6, "O_O_bonds": 0}, "structure_from_the_learned_potentials": {"cell_angstrom": [10.5, 10.5, 29.0], "elements": "O O O O O O Si O Si Si Si O O O O O Si Si Si O O O O O O Si Si Si O O O Si O O O O Si O O O O Si O O O O Si Si O O Si Si O O Si O O O O O Si Si Si Si O O O Si O O O Si O O Hf O O Hf Hf Hf O O O Hf O O O O Hf O O O Hf O O Hf O O O O Hf O Hf O O Hf O O O O O O Hf Hf Hf O Hf Hf O O O Hf Hf O Hf O O O Hf O Hf O O O O O O O O Hf Hf O O Hf Be Cs O Be O Cs Be O Cs O O O Be Cs", "tags": "01000110010010111010110110011101111010000110111101110000110000011010101022221112112112212212212122211122122221112211111112221112121121212122221111111111111111", "positions_angstrom": [[2.609, 7.785, 8.24], [8.019, 4.036, 12.15], [5.663, 5.964, 8.457], [4.306, 8.141, 6.292], [8.296, 1.01, 6.129], [5.579, 8.805, 11.683], [9.306, 10.428, 12.088], [8.242, 5.737, 7.452], [5.286, 4.387, 8.391], [8.508, 2.843, 11.272], [10.488, 8.053, 6.406], [6.395, 3.799, 7.382], [2.333, 5.793, 12.127], [2.153, 3.563, 5.672], [5.285, 3.86, 9.907], [1.482, 9.819, 9.068], [1.642, 4.287, 11.826], [8.825, 5.439, 5.966], [1.295, 8.217, 9.049], [3.838, 4.085, 7.729], [4.892, 1.241, 9.986], [0.562, 3.934, 12.894], [0.274, 1.742, 5.962], [7.261, 2.215, 10.394], [4.39, 9.765, 13.935], [6.728, 1.001, 6.459], [0.624, 3.317, 6.206], [3.434, 0.343, 14.791], [7.332, 7.325, 9.912], [10.178, 10.391, 10.728], [6.477, 1.127, 8.087], [5.775, 0.214, 9.146], [2.856, 3.142, 11.904], [6.996, 9.962, 9.851], [5.264, 2.477, 12.182], [6.797, 8.0, 7.476], [0.516, 3.31, 9.353], [1.538, 8.068, 5.888], [9.853, 0.628, 8.156], [2.889, 5.972, 6.217], [6.051, 10.086, 6.035], [1.735, 7.328, 12.023], [1.204, 1.84, 9.54], [4.785, 4.361, 5.312], [3.621, 1.831, 14.096], [1.325, 4.396, 10.217], [3.74, 1.939, 12.482], [0.398, 0.453, 9.397], [9.567, 6.902, 5.668], [9.553, 3.141, 10.028], [4.158, 9.444, 12.345], [7.05, 8.711, 10.834], [9.976, 4.324, 5.636], [4.895, 9.647, 8.357], [7.15, 6.618, 8.269], [6.222, 2.207, 5.475], [3.081, 8.271, 12.142], [1.146, 7.571, 10.51], [7.487, 4.775, 5.203], [0.604, 3.731, 7.761], [3.409, 4.463, 6.195], [5.507, 8.925, 7.038], [6.265, 3.812, 5.761], [5.724, 2.474, 10.633], [3.552, 0.403, 11.889], [0.049, 7.833, 8.058], [8.859, 1.481, 12.214], [2.859, 7.511, 6.657], [8.206, 9.157, 11.924], [9.984, 9.557, 6.057], [10.074, 10.059, 13.489], [9.77, 0.587, 6.55], [8.99, 3.452, 21.783], [1.998, 8.703, 21.79], [7.241, 10.117, 22.268], [3.741, 1.057, 23.797], [0.314, 4.52, 20.09], [3.559, 0.454, 18.224], [1.972, 3.116, 19.609], [5.492, 2.204, 23.371], [3.77, 7.33, 20.073], [7.964, 6.659, 16.792], [3.746, 8.748, 23.748], [0.266, 0.583, 18.231], [7.368, 7.326, 19.656], [1.994, 5.981, 21.98], [7.244, 6.308, 23.792], [9.095, 9.568, 18.064], [7.242, 4.867, 22.267], [1.993, 3.454, 21.786], [8.988, 4.688, 18.278], [5.496, 3.45, 21.784], [3.742, 10.116, 22.272], [5.516, 10.051, 18.254], [8.992, 8.701, 21.786], [7.155, 5.826, 18.327], [0.244, 6.308, 23.795], [5.491, 0.73, 21.983], [7.243, 1.058, 23.793], [9.06, 1.752, 18.096], [0.437, 5.718, 18.258], [3.986, 0.452, 16.286], [8.992, 2.205, 23.368], [3.744, 3.499, 23.742], [6.976, 2.098, 19.288], [1.995, 7.452, 23.372], [1.993, 0.731, 21.982], [0.242, 1.059, 23.795], [3.745, 6.306, 23.793], [7.654, 0.044, 16.24], [0.65, 7.618, 13.159], [3.727, 4.578, 20.179], [0.243, 10.118, 22.271], [3.743, 4.867, 22.266], [9.017, 8.521, 19.761], [9.405, 8.395, 15.311], [5.503, 3.32, 19.716], [3.773, 5.92, 18.65], [7.218, 4.558, 20.152], [5.36, 7.126, 18.114], [5.442, 4.58, 18.116], [5.494, 7.453, 23.368], [1.993, 2.204, 23.37], [0.242, 8.749, 23.746], [5.494, 8.556, 19.641], [3.69, 9.82, 20.067], [1.922, 1.755, 17.984], [8.993, 0.728, 21.98], [1.97, 8.421, 19.657], [5.491, 8.702, 21.784], [7.451, 0.406, 18.133], [7.316, 9.847, 20.1], [5.494, 5.979, 21.978], [1.949, 9.712, 18.129], [7.24, 8.75, 23.743], [0.256, 2.031, 19.837], [7.243, 3.501, 23.744], [3.915, 2.081, 19.457], [0.24, 3.5, 23.742], [0.243, 4.868, 22.268], [8.994, 7.453, 23.371], [8.994, 5.98, 21.981], [0.078, 7.276, 19.537], [9.004, 3.19, 19.603], [9.31, 7.058, 16.122], [2.264, 4.668, 15.074], [10.354, 0.303, 16.158], [0.494, 0.089, 14.788], [0.252, 9.821, 20.108], [6.186, 8.309, 15.399], [10.205, 8.498, 13.964], [2.157, 7.002, 18.148], [8.957, 3.321, 14.776], [2.112, 4.5, 18.123], [10.486, 6.128, 16.428], [1.94, 10.392, 14.588], [9.072, 9.825, 16.117], [5.723, 5.604, 12.289]]}, "structure_after_r2SCAN": {"cell_angstrom": [10.5, 10.5, 29.0], "elements": "O O O O O O Si O Si Si Si O O O O O Si Si Si O O O O O O Si Si Si O O O Si O O O O Si O O O O Si O O O O Si Si O O Si Si O O Si O O O O O Si Si Si Si O O O Si O O O Si O O Hf O O Hf Hf Hf O O O Hf O O O O Hf O O O Hf O O Hf O O O O Hf O Hf O O Hf O O O O O O Hf Hf Hf O Hf Hf O O O Hf Hf O Hf O O O Hf O Hf O O O O O O O O Hf Hf O O Hf Be Cs O Be O Cs Be O Cs O O O Be Cs", "tags": "01000110010010111010110110011101111010000110111101110000110000011010101022221112112112212212212122211122122221112211111112221112121121212122221111111111111111", "positions_angstrom": [[2.609, 7.785, 8.24], [8.136, 3.87, 12.276], [5.663, 5.964, 8.457], [4.306, 8.141, 6.292], [8.296, 1.01, 6.129], [5.661, 8.664, 11.585], [9.395, 10.271, 12.074], [8.242, 5.737, 7.452], [5.286, 4.387, 8.391], [8.589, 2.71, 11.333], [10.488, 8.053, 6.406], [6.395, 3.799, 7.382], [2.52, 5.651, 12.001], [2.153, 3.563, 5.672], [5.352, 3.828, 9.9], [1.503, 9.786, 9.047], [1.766, 4.158, 11.795], [8.825, 5.439, 5.966], [1.299, 8.19, 9.042], [3.838, 4.085, 7.729], [4.942, 1.22, 9.993], [0.719, 3.888, 12.921], [0.274, 1.742, 5.962], [7.327, 2.159, 10.432], [4.585, 9.553, 13.851], [6.728, 1.001, 6.459], [0.624, 3.317, 6.206], [3.637, 0.114, 14.725], [7.423, 7.264, 9.861], [10.23, 10.325, 10.698], [6.477, 1.127, 8.087], [5.807, 0.186, 9.142], [2.902, 2.943, 11.884], [7.039, 9.917, 9.821], [5.337, 2.426, 12.184], [6.797, 8.0, 7.476], [0.55, 3.248, 9.339], [1.538, 8.068, 5.888], [9.853, 0.628, 8.156], [2.889, 5.972, 6.217], [6.051, 10.086, 6.035], [1.867, 7.165, 11.932], [1.256, 1.788, 9.48], [4.785, 4.361, 5.312], [3.793, 1.631, 14.09], [1.397, 4.295, 10.208], [3.847, 1.794, 12.473], [0.424, 0.418, 9.367], [9.567, 6.902, 5.668], [9.625, 3.043, 10.091], [4.271, 9.292, 12.274], [7.123, 8.64, 10.768], [9.976, 4.324, 5.636], [4.895, 9.647, 8.357], [7.15, 6.618, 8.269], [6.222, 2.207, 5.475], [3.182, 8.138, 12.058], [1.188, 7.487, 10.479], [7.487, 4.775, 5.203], [0.604, 3.731, 7.761], [3.409, 4.463, 6.195], [5.507, 8.925, 7.038], [6.265, 3.812, 5.761], [5.788, 2.442, 10.631], [3.682, 0.264, 11.864], [0.049, 7.833, 8.058], [8.932, 1.317, 12.247], [2.859, 7.511, 6.657], [8.282, 9.034, 11.864], [9.984, 9.557, 6.057], [10.193, 9.775, 13.429], [9.77, 0.587, 6.55], [9.258, 2.747, 21.633], [2.265, 7.998, 21.64], [7.508, 9.411, 22.118], [4.008, 0.352, 23.647], [0.555, 3.866, 19.94], [3.819, -0.17, 18.111], [2.225, 2.469, 19.453], [5.76, 1.499, 23.221], [4.033, 6.649, 19.924], [8.076, 5.948, 16.465], [4.013, 8.043, 23.598], [0.518, -0.062, 18.126], [7.666, 6.655, 19.406], [2.261, 5.276, 21.83], [7.511, 5.602, 23.642], [9.324, 8.912, 17.917], [7.509, 4.161, 22.117], [2.26, 2.748, 21.636], [9.246, 4.053, 18.104], [5.763, 2.745, 21.634], [4.009, 9.411, 22.122], [5.753, 9.366, 18.104], [9.259, 7.996, 21.636], [7.395, 5.164, 18.084], [0.511, 5.602, 23.645], [5.758, 0.024, 21.833], [7.51, 0.353, 23.643], [9.304, 1.098, 18.023], [0.676, 5.092, 18.114], [4.249, 0.095, 16.202], [9.259, 1.499, 23.218], [4.011, 2.794, 23.592], [7.198, 1.431, 19.158], [2.262, 6.747, 23.222], [2.26, 0.026, 21.832], [0.509, 0.354, 23.645], [4.012, 5.6, 23.643], [7.863, -0.506, 16.136], [0.813, 7.354, 13.111], [3.98, 3.913, 20.024], [0.51, 9.413, 22.121], [4.01, 4.161, 22.117], [9.281, 7.858, 19.608], [9.495, 7.892, 15.157], [5.76, 2.674, 19.564], [4.023, 5.251, 18.496], [7.48, 3.897, 19.99], [5.6, 6.465, 17.954], [5.697, 3.913, 17.948], [5.761, 6.748, 23.218], [2.26, 1.499, 23.22], [0.509, 8.044, 23.596], [5.751, 7.872, 19.482], [3.958, 9.138, 19.932], [2.161, 1.1, 17.886], [9.26, 0.023, 21.83], [2.242, 7.762, 19.498], [5.758, 7.996, 21.634], [7.685, -0.235, 18.026], [7.567, 9.154, 19.96], [5.761, 5.273, 21.828], [2.228, 9.065, 17.982], [7.507, 8.044, 23.593], [0.513, 1.387, 19.727], [7.51, 2.795, 23.595], [4.169, 1.427, 19.342], [0.507, 2.795, 23.592], [0.51, 4.163, 22.118], [9.26, 6.748, 23.222], [9.261, 5.275, 21.831], [0.351, 6.62, 19.41], [9.264, 2.56, 19.462], [9.436, 6.518, 15.929], [2.532, 4.864, 14.904], [10.568, -0.289, 16.086], [0.684, -0.289, 14.697], [0.513, 9.152, 19.959], [6.266, 7.873, 15.308], [10.276, 8.161, 13.841], [2.425, 6.357, 17.992], [9.229, 3.001, 14.822], [2.34, 3.856, 17.958], [10.662, 5.697, 16.358], [2.141, 10.174, 14.501], [9.268, 9.267, 16.02], [5.939, 5.535, 12.266]]}, "run_times": ["melt and quench of 2 cells with the learned potential PET-MAD, 64 runs (158 atoms): 2,095 to 4,221 s each on 4 vCPUs (AMD EPYC, Intel Xeon).", "r²SCAN relaxation, 125 runs (158 atoms): 93 to 1,151 s each on 16 vCPUs (AMD EPYC, Intel Xeon).", "HSE06 single point, 4 runs (158 atoms): 336 to 896 s each on 16 vCPUs (AMD EPYC, Intel Xeon)."]}